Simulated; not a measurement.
{"material": "amorphous Y₀.₈Mg₀.₂O₁.₄ on GaN", "family": "amorphous insulators on GaN and silicon carbide", "design": {"channel": "GaN", "host": "Y", "guest": "Mg", "share": 0.2, "nitrogen": 0}, "what": "one cell of amorphous Y₀.₈Mg₀.₂O₁.₄", "formula": "Mg9Y36O63", "method": "Quenched from the melt with the learned potential PET-MAD, which also gave the vibrations, and relaxed with its cell in r²SCAN (our DFT code). The gap with vibrations is from one snapshot, so its difference from the gap at rest is noisy. A gap is at Γ. It passes over one filled level for every 20 anions, and up to as many empty ones that are spread over fewer than ten atoms. The optical permittivity is from r²SCAN in VASP.", "check_against_measurements": {"summary": "Barriers for holes were compared with 18 photoemission values from three groups, mostly of simple oxides on GaN. A change of insulator within one group's values was 0.63 eV off, against 1.03 eV for predicting no change, but among the metal oxides alone it was hardly better than predicting no change. Barriers for electrons failed the same check (1.6 eV off, no better than no change), and oxynitrides, the interface's own dipole and the other properties are unchecked.", "properties": {"barrier for holes": {"bar": "missed, with an error in a change of 0.63 eV, where 0.5 was allowed and predicting no change gives 1.03", "least_change_taken_as_resolved": "0.65 eV"}}, "failed": {"barrier for electrons": "an error in a change of 1.63 eV, against a bar of 0.50 and 1.60 for predicting no change"}}, "known_limit": "Against 12 measured cases on GaN and SiC, ten of this method's conduction edges were within about 0.8 eV, as often high as low. MgO's was about 3 eV too low, and that of an oxide of Al and Ti 1.5 eV too high. So a change in the barrier for electrons between insulators was no better than predicting none.", "caveats": ["By our own rule, a cell is partly crystallised if its cations' strongest Bragg peak is over half a perfect crystal's. Glassy ones have 0.15 to 0.4 of it, and some lie between.", "The hybrid's gaps of these glasses can miss those of real films by about 2 eV either way. Silica's is 9.9 eV against a measured 8.9 (Afanas'ev and Stesmans, 2000), and MgO's barriers on GaN are 2.3 eV for holes and 0.1 for electrons, against a measured 1.2 and 2.8 (Supardan and colleagues, 2019)."], "quench_ps": 14.1, "partly_crystallised": false, "density_g_cm3": 4.818, "optical_permittivity_zz": 3.743, "gap_ev": {"r2scan": 4.097, "hse06": 5.054, "dielectric_dependent_pbe0": 5.937, "dielectric_dependent_pbe0_with_vibrations": 5.869}, "cations": {"Mg": {"anions_around": 4.667, "median_bond_angstrom": 2.053}, "Y": {"anions_around": 6.417, "median_bond_angstrom": 2.291}}, "largest_force_left_ev_angstrom": 0.016, "structure_from_learned_potential": {"lattice_angstrom": [[11.528, 0.0, 0.0], [0.0, 11.528, 0.0], [0.0, 0.0, 11.528]], "sites_fractional": [["Y", 0.7345, 0.0643, 0.7785], ["O", 0.1178, 0.4874, 0.969], ["O", 0.4456, 0.4437, 0.7576], ["Y", 0.0916, 0.3406, 0.6188], ["Y", 0.2775, 0.3885, 0.908], ["Y", 0.7934, 0.3545, 0.8014], ["O", 0.1281, 0.2067, 0.9394], ["Y", 0.1676, 0.6821, 0.3401], ["Y", 0.413, 0.4375, 0.1758], ["O", 0.2526, 0.3359, 0.1088], ["Mg", 0.9681, 0.8035, 0.4626], ["O", 0.9895, 0.1165, 0.3904], ["Y", 0.7178, 0.4836, 0.0845], ["Y", 0.2332, 0.8297, 0.6092], ["Y", 0.3999, 0.2496, 0.4402], ["Y", 0.5027, 0.8724, 0.7495], ["Y", 0.8892, 0.7577, 0.0661], ["Y", 0.1693, 0.0269, 0.4027], ["Y", 0.3204, 0.5238, 0.6159], ["O", 0.5552, 0.357, 0.0701], ["O", 0.0762, 0.9642, 0.822], ["O", 0.9489, 0.4466, 0.7016], ["O", 0.8312, 0.921, 0.9161], ["Y", 0.2678, 0.143, 0.1015], ["O", 0.1128, 0.1575, 0.6445], ["O", 0.906, 0.6812, 0.8859], ["Mg", 0.4813, 0.2701, 0.7387], ["O", 0.0548, 0.6764, 0.161], ["O", 0.8082, 0.1968, 0.6413], ["O", 0.2461, 0.0053, 0.232], ["O", 0.3293, 0.767, 0.2754], ["O", 0.6929, 0.652, 0.456], ["O", 0.0076, 0.4083, 0.2205], ["O", 0.735, 0.1679, 0.3756], ["Y", 0.2518, 0.8299, 0.8874], ["O", 0.241, 0.2051, 0.3437], ["O", 0.8246, 0.9132, 0.4307], ["O", 0.7168, 0.4454, 0.639], ["O", 0.996, 0.917, 0.098], ["Y", 0.4514, 0.7024, 0.0643], ["O", 0.0702, 0.9133, 0.5572], ["Y", 0.0286, 0.3337, 0.0476], ["O", 0.1385, 0.727, 0.7621], ["Y", 0.6736, 0.7421, 0.2612], ["Y", 0.5807, 0.5663, 0.6776], ["Y", 0.215, 0.0976, 0.8004], ["O", 0.0663, 0.8712, 0.3249], ["Y", 0.4223, 0.946, 0.2741], ["O", 0.8112, 0.6168, 0.1868], ["Mg", 0.5341, 0.422, 0.9116], ["O", 0.7628, 0.4181, 0.4067], ["O", 0.756, 0.3243, 0.1802], ["Mg", 0.7311, 0.6705, 0.8725], ["O", 0.4995, 0.1023, 0.3559], ["O", 0.6563, 0.7321, 0.7344], ["Y", 0.6401, 0.0189, 0.4502], ["O", 0.9423, 0.166, 0.1325], ["O", 0.3676, 0.2189, 0.8585], ["O", 0.2467, 0.6629, 0.5056], ["O", 0.4375, 0.789, 0.9041], ["O", 0.781, 0.8765, 0.1816], ["O", 0.8461, 0.9499, 0.6741], ["Y", 0.6608, 0.9247, 0.0288], ["O", 0.6722, 0.5107, 0.8767], ["O", 0.8982, 0.7153, 0.6094], ["O", 0.4475, 0.1242, 0.1137], ["O", 0.3959, 0.515, 0.9994], ["O", 0.5775, 0.007, 0.8732], ["Y", 0.8824, 0.2855, 0.3164], ["Y", 0.1659, 0.8596, 0.1476], ["Y", 0.0459, 0.5655, 0.8139], ["Y", 0.8696, 0.5334, 0.5251], ["O", 0.6213, 0.9644, 0.6263], ["O", 0.5058, 0.3536, 0.327], ["Mg", 0.6075, 0.5044, 0.3819], ["Y", 0.4353, 0.7206, 0.4452], ["O", 0.6813, 0.719, 0.0244], ["Mg", 0.9536, 0.5681, 0.2512], ["O", 0.4835, 0.5351, 0.5064], ["Mg", 0.5322, 0.1562, 0.9604], ["O", 0.2559, 0.7237, 0.0427], ["O", 0.5655, 0.8531, 0.3918], ["O", 0.9883, 0.635, 0.4028], ["Mg", 0.1819, 0.5802, 0.0952], ["Y", 0.9813, 0.0506, 0.963], ["O", 0.0029, 0.3779, 0.4577], ["Y", 0.7353, 0.8046, 0.5738], ["O", 0.5332, 0.8509, 0.1537], ["O", 0.2256, 0.9828, 0.9973], ["Y", 0.9489, 0.07, 0.5741], ["O", 0.6773, 0.1113, 0.0719], ["O", 0.3183, 0.9426, 0.7415], ["O", 0.3176, 0.917, 0.4626], ["O", 0.551, 0.5853, 0.2264], ["Y", 0.159, 0.373, 0.3344], ["O", 0.6181, 0.2625, 0.8395], ["O", 0.2451, 0.5269, 0.2546], ["O", 0.5195, 0.2288, 0.5827], ["Y", 0.9115, 0.99, 0.2609], ["Y", 0.5983, 0.2128, 0.2147], ["Mg", 0.7978, 0.2242, 0.0434], ["O", 0.8549, 0.1758, 0.8849], ["O", 0.2553, 0.3803, 0.5108], ["O", 0.4242, 0.7242, 0.6388], ["Y", 0.6906, 0.2907, 0.5305], ["O", 0.1928, 0.4511, 0.7422], ["O", 0.8597, 0.3924, 0.9808], ["Y", 0.9565, 0.8314, 0.7641]]}, "structure_after_r2scan": {"lattice_angstrom": [[11.607, 0.121, 0.188], [0.121, 11.264, -0.041], [0.188, -0.041, 11.676]], "sites_fractional": [["Y", 0.7367, 0.0662, 0.785], ["O", 0.1191, 0.4838, 0.9707], ["O", 0.444, 0.4381, 0.765], ["Y", 0.096, 0.3328, 0.6209], ["Y", 0.2845, 0.3905, 0.9064], ["Y", 0.7974, 0.3573, 0.8064], ["O", 0.1204, 0.1964, 0.9389], ["Y", 0.1809, 0.6917, 0.3379], ["Y", 0.4094, 0.4297, 0.169], ["O", 0.2572, 0.3296, 0.0968], ["Mg", 0.9724, 0.7971, 0.4618], ["O", 0.986, 0.1197, 0.3849], ["Y", 0.713, 0.4983, 0.0872], ["Y", 0.2353, 0.8372, 0.6013], ["Y", 0.3997, 0.276, 0.4473], ["Y", 0.5057, 0.8735, 0.7604], ["Y", 0.8916, 0.7553, 0.0658], ["Y", 0.169, 0.0395, 0.3943], ["Y", 0.3169, 0.5335, 0.6248], ["O", 0.5513, 0.3371, 0.062], ["O", 0.0787, 0.9523, 0.8234], ["O", 0.9541, 0.4431, 0.7058], ["O", 0.8315, 0.923, 0.9131], ["Y", 0.2808, 0.1359, 0.0724], ["O", 0.1126, 0.1452, 0.638], ["O", 0.9132, 0.6825, 0.8797], ["Mg", 0.4811, 0.2574, 0.742], ["O", 0.0521, 0.6793, 0.1639], ["O", 0.809, 0.1992, 0.6434], ["O", 0.2394, 0.0227, 0.22], ["O", 0.3242, 0.777, 0.2397], ["O", 0.6517, 0.6672, 0.4506], ["O", 0.0076, 0.4075, 0.2262], ["O", 0.725, 0.1698, 0.3831], ["Y", 0.2517, 0.816, 0.8768], ["O", 0.2415, 0.2186, 0.3664], ["O", 0.8359, 0.9106, 0.4348], ["O", 0.7252, 0.4528, 0.6464], ["O", 0.9938, 0.9179, 0.0975], ["Y", 0.4327, 0.7053, 0.0747], ["O", 0.0648, 0.9031, 0.5617], ["Y", 0.03, 0.3312, 0.052], ["O", 0.1513, 0.7094, 0.7446], ["Y", 0.6669, 0.7483, 0.258], ["Y", 0.5776, 0.5661, 0.686], ["Y", 0.2086, 0.0915, 0.7968], ["O", 0.0711, 0.8729, 0.3237], ["Y", 0.419, 0.9563, 0.2647], ["O", 0.8114, 0.6183, 0.1966], ["Mg", 0.5378, 0.4187, 0.9126], ["O", 0.7638, 0.4245, 0.4154], ["O", 0.7471, 0.334, 0.187], ["Mg", 0.7391, 0.6713, 0.8685], ["O", 0.4824, 0.1175, 0.3558], ["O", 0.6593, 0.7332, 0.736], ["Y", 0.606, 0.0403, 0.4653], ["O", 0.9353, 0.1703, 0.1343], ["O", 0.3624, 0.2091, 0.8624], ["O", 0.2673, 0.6697, 0.496], ["O", 0.436, 0.7819, 0.9075], ["O", 0.7805, 0.8792, 0.1823], ["O", 0.8433, 0.9479, 0.674], ["Y", 0.6636, 0.9234, 0.0302], ["O", 0.6725, 0.5108, 0.8795], ["O", 0.8934, 0.7099, 0.6019], ["O", 0.455, 0.108, 0.1168], ["O", 0.402, 0.5147, 0.001], ["O", 0.5806, 0.0069, 0.8796], ["Y", 0.8762, 0.2869, 0.3148], ["Y", 0.1657, 0.8638, 0.1402], ["Y", 0.0507, 0.5583, 0.8175], ["Y", 0.882, 0.5226, 0.5353], ["O", 0.6179, 0.9641, 0.6323], ["O", 0.5042, 0.3615, 0.3191], ["Mg", 0.6058, 0.5005, 0.3767], ["Y", 0.4566, 0.7213, 0.457], ["O", 0.7016, 0.7143, 0.0252], ["Mg", 0.9553, 0.5738, 0.2567], ["O", 0.4856, 0.509, 0.5194], ["Mg", 0.5466, 0.1633, 0.9719], ["O", 0.2425, 0.7159, 0.03], ["O", 0.557, 0.8731, 0.3859], ["O", 0.0072, 0.6249, 0.4062], ["Mg", 0.1737, 0.5765, 0.0973], ["Y", 0.9748, 0.0482, 0.9626], ["O", 0.9984, 0.3697, 0.4679], ["Y", 0.7342, 0.8109, 0.5711], ["O", 0.5362, 0.8478, 0.1516], ["O", 0.2303, 0.9723, 0.9863], ["Y", 0.9395, 0.0652, 0.5638], ["O", 0.6845, 0.1125, 0.0732], ["O", 0.3212, 0.9391, 0.7363], ["O", 0.3124, 0.9191, 0.45], ["O", 0.5535, 0.5831, 0.2153], ["Y", 0.1511, 0.3829, 0.3459], ["O", 0.6198, 0.2588, 0.8329], ["O", 0.2455, 0.5264, 0.2493], ["O", 0.5209, 0.2173, 0.5804], ["Y", 0.9108, 0.9863, 0.2639], ["Y", 0.5978, 0.211, 0.2191], ["Mg", 0.7976, 0.2329, 0.0485], ["O", 0.8531, 0.1798, 0.8867], ["O", 0.2473, 0.3986, 0.515], ["O", 0.4337, 0.7202, 0.6419], ["Y", 0.6914, 0.2982, 0.541], ["O", 0.1959, 0.4383, 0.7455], ["O", 0.8616, 0.3978, 0.9858], ["Y", 0.9603, 0.8279, 0.7521]]}, "run_times": ["r²SCAN and HSE06 on the channel's crystal in our DFT code (4 atoms): 11 s on 16 vCPUs (Intel Xeon).", "melt, quench and vibrations of the glass with PET-MAD, 6 runs (108 atoms): 1,664 to 1,764 s each on 4 vCPUs (AMD EPYC).", "r²SCAN relaxation of the glass in our DFT code, 6 runs (108 atoms): 193 to 602 s each on 16 vCPUs (AMD EPYC, Intel Xeon).", "levels of the glass in our DFT code, once with HSE06 and twice with dielectric-dependent PBE0, 6 runs (108 atoms): 225 to 496 s each on 16 vCPUs (AMD EPYC, Intel Xeon).", "melt and quench of the insulator on the channel with PET-MAD, 10 runs (285 atoms): 675 to 1,600 s each on 16 vCPUs (AMD EPYC, Intel Xeon).", "r²SCAN relaxation of the stack in our DFT code, 10 runs (375 atoms): 264 to 811 s each on 16 vCPUs (AMD EPYC, Intel Xeon)."]}